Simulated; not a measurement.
{"formula": "Sr3Te2S", "space_group": "I4/mmm", "property": "refractive index and optical absorption", "method": {"name": "r²SCAN+rVV10 by independent particles, moved to HSE06's gap, without excitons, local fields, phonons or spin–orbit coupling", "program": "dft", "known_error": "In our tests on 54 crystals with direct gaps over 1.2 eV, it missed the refractive index measured below the gap by 3% on average, while Abbe numbers were about a quarter too high, and absorption near the edge was often only half the measured."}, "notes": ["If p, d or f levels of Te form a band edge, spin–orbit coupling mixes them, which can brighten a weak or forbidden transition, though not one that parity forbids, and can shrink the spread between polarisations.", "The onsets share the error of HSE06's gap. In our tests on 150 semiconductors to which it gave 1 to 4 eV, HSE06 missed the measured gap by 0.3 eV on average, and was up to about 1 eV too narrow in ionic ones.", "Coordinates of k are in the reciprocal axes of the conventional cell.", "The remaining notes are on the crystal's structure and ground state.", "The gap in r²SCAN+rVV10 is typically 20 to 30% too narrow, by our tests.", "With spin–orbit coupling a gap in r²SCAN+rVV10 is usually too narrow, so it needn't be nearer the real one than the gap without."], "caution": "Some of these results are doubtful; see the notes after them.", "structure": {"cell": {"a": 4.589, "c": 19.305}, "sites": [["Sr", "2a", 0, 0, 0], ["Sr", "4e", 0, 0, 0.3433], ["Te", "4e", 0, 0, 0.168], ["S", "2b", 0, 0, 0.5]], "relaxed_in": "r²SCAN+rVV10", "starting_structure": "a calculated one from the Alexandria database"}, "values": {"refractive_index_at_long_wavelengths": 2.26, "electronic_permittivity": 5.12, "refractive_index_at_589_nm": 2.41, "refractive_index_at_589_nm_by_polarisation": {"across c": 2.41, "along c": 2.4}, "birefringence_at_long_wavelengths": 0.006, "birefringence_at_589_nm": 0.017, "abbe_number": null, "onset_of_direct_absorption_at_1_per_μm_eV": 3.02, "onset_above_band_gap_eV": 0.52, "onset_of_direct_absorption_at_10_per_μm_eV": 3.45, "direct_absorption_at_589_nm_per_μm": 0, "efficiency_of_an_ideal_solar_cell_0.5_μm_thick_by_direct_absorption_percent": 5.1}, "ground_state": {"method": "r²SCAN+rVV10", "program": "dft", "energy_above_hull_meV_per_atom": 64, "magnetic_order": "none"}, "notes_on_the_results": {"notes": ["Every transition is moved up by 0.41 eV, which makes the least direct gap 2.64 eV, as in HSE06. The band gap in HSE06 is 2.50 eV, and without phonons nothing is absorbed between the two.", "The transition across r²SCAN+rVV10's least direct gap, at the zone-boundary point k = (0, 0, 1), is forbidden or nearly so: its Kane energy 2|p|²/m is under 0.01 eV. The first transition at that point whose mean Kane energy is 1 eV or more lies 0.38 eV higher.", "Direct absorption that is under 1 per μm, but can still matter in a thick piece, begins at the least direct gap of 2.64 eV.", "Some polarisation reaches 1 per μm at 2.97 eV, and at 3.38 eV all of them do, a spread of 0.41 eV. By axis, it is first reached at 2.97 eV across c and 3.38 eV along c.", "Up to 10 eV, the mean ε₂, smoothed by 0.1 eV, has a peak of 8.1 at 6.2 eV.", "The mean index rises by 0.1351 from 656 to 486 nm, for an Abbe number of 10.4, which doesn't count, since the crystal absorbs at or near those wavelengths.", "Sunlight (AM1.5G) offers 6.2 mA/cm² above the band gap of 2.50 eV, of which a film 500 nm thick on a mirror, with no reflection at its front, absorbs 2.6 by direct transitions. With only the radiative loss of a perfect absorber with that gap, a film's efficiency would be 5.1%.", "Spin–orbit coupling, which is left out, narrows the least direct gap by 0.29 eV, and may move the onsets by as much."]}, "run_times": {"this_property": ["HSE06 single point with band energies (6 atoms, 75 k-points, bands at 4 k-points): 13 s on 16 vCPUs (AMD EPYC).", "r²SCAN+rVV10 single point with independent-particle optics (6 atoms, 72 k-points, 85 bands, k·p interpolation between the k-points): 32 s on 4 vCPUs (AMD EPYC).", "r²SCAN+rVV10 single point with independent-particle optics (6 atoms, 72 k-points, 1 k-point for the optics, 28 empty bands): 12 s on 4 vCPUs (AMD EPYC).", "Together these used 6.4 vCPU-minutes."]}}